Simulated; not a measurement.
{"material": "amorphous SiO₂/largely crystalline HfO₂ with an oxide layer of 50% Ac and 50% Ce, at 3.6×10¹⁴ cations/cm²", "family": "thinner and thicker dipole layers between amorphous silica and largely crystalline hafnia", "design": {"dopant": "Ce", "codopant": "Ac", "share": 50, "cations": 4}, "added_cations_1e14_per_cm2": {"Ac": 1.81, "Ce": 1.81}, "method": "Learned potentials made this structure. NEP89 quenched the two films, and PET-MAD relaxed them, and then, with every mass set to 25 u, melted the middle of the stack at 5000 K, held it at 3200 K for 4.5 ps, cooled it to 1400 K in 9 ps and then to 100 K, and relaxed it. r²SCAN at 500 eV (PAW, Γ point, dipole correction) then relaxed it for up to 12 steps, towards 0.12 eV/Å. Atoms tagged 0 stayed where the potentials put them, and those tagged 2 moved as one body. The undoped stacks' and crystalline oxides' values were calculated beforehand in the DFT code, with the same PAW files. A threshold shift is the vacuum step of a blank, which is the same stack with a layer of HfO₂, less this stack's. The blank's layer has as many cations as this one. What HSE06 adds to the blank is taken from a blank with eight. No cell was tested for whether bonds still join the silica to the hafnia.", "check_against_measurements": "At this dose the method failed its check. With La, Al and Y, mean shifts from the blank were 0.165 V off, where predicting no shift gives 0.166, though the three came out in the measured order. From the stack with no layer, which wasn't the check's zero, they were 0.05 V off. The measured values were interpolated or scaled from other doses, and the other elements and quantities are unchecked at this one. No measured shift was compared for Ac. No measured shift was compared for Ce.", "limits": "There is no silicon channel, gate metal or fixed charge, and the layer was put at the interface by hand. The potentials have no explicit long-range electrostatics. PET-MAD's energies favour large dipoles more than r²SCAN's do, so it probably exaggerates differences between layers. The slab's free faces can set its gap. The melt's height is fixed by an assumed volume for each oxide, which the added thickness mostly repeats.", "note": "This is one small glass. Its step scatters from glass to glass by 0.6 to 1.2 V, depending on the layer, so only the mean of many is a prediction. A state's shares are as the DFT code divides it among the atoms, and another division would give other shares.", "zero_of_the_shifts": "The blank only adds HfO₂ to HfO₂, which should shift nothing, yet its vacuum step lies 0.21 ± 0.05 V from that of the stack with no layer, for an unknown cause. So the zero of these shifts is unsure by about that much, and those from the blank were mostly more negative than the measured ones.", "threshold_shift_of_all_cells_V": {"mean": -0.385, "standard_error": 0.079, "cells": 124, "mean_from_the_stack_with_no_layer": -0.179}, "r2SCAN": {"vacuum_step_hafnia_less_silica_eV": 0.164, "slab_gap_eV": 1.694, "highest_filled_state_shares": {"O": 0.95, "Si": 0.01, "Hf": 0.03, "Ac": 0.0, "Ce": 0.0}, "lowest_empty_state_shares": {"O": 0.05, "Si": 0.0, "Hf": 0.01, "Ac": 0.01, "Ce": 0.93}, "threshold_shift_V": -2.535, "largest_force_left_eV_per_angstrom": 0.086, "dopants": {"Ac": {"effective_coordination_number": 5.16, "oxygen_bond_angstrom": 2.532, "share_of_its_oxygens_on_Si": 0.55, "share_of_its_oxygens_on_Hf": 0.64}, "Ce": {"effective_coordination_number": 4.38, "oxygen_bond_angstrom": 2.186, "share_of_its_oxygens_on_Si": 0.64, "share_of_its_oxygens_on_Hf": 0.55}}, "Si_O_Si_bridges": 39, "oxygens_on_one_Si": 18, "O_O_bonds": 0}, "structure_from_the_learned_potentials": {"cell_angstrom": [10.5, 10.5, 29.0], "elements": "O O Si O Si Si Si O O O O Si O O O O O O O Si O Si O Si O Si Si O O Si O Si O O O O O Si O O Si O Si Si O O Si O O O O Si Si O O O Si O Si O O O O O O O O Si O Si Si O O O O O Hf O O Hf Hf Hf O O Hf O O O O O Hf O O Hf Hf Hf Hf O O O O O Hf O Hf O O O Hf O O O O O O O Hf Hf Hf Hf Hf O Hf Hf O O O O O O Hf O O Hf O O O Hf O O Hf O O O O Ac Ce O Ce Ac O O O O O", "tags": "10101110010010010110101010010010010000111011101000000100111001110110001011212111111121122221121212111121122121122222111111212111111121111221111111111111111", "positions_angstrom": [[3.296, 1.286, 10.142], [4.858, 1.587, 7.842], [5.09, 6.968, 9.715], [4.294, 5.002, 6.921], [0.714, 2.666, 11.835], [2.74, 4.133, 16.348], [5.533, 9.492, 11.08], [9.667, 4.363, 6.325], [8.791, 8.791, 8.468], [1.167, 1.094, 11.788], [9.619, 6.216, 7.988], [8.195, 3.984, 6.946], [2.548, 4.186, 14.671], [8.882, 0.385, 5.374], [7.023, 5.058, 6.59], [0.02, 2.996, 10.32], [2.601, 3.229, 6.109], [8.446, 0.238, 12.46], [7.989, 2.462, 10.812], [2.325, 1.642, 6.21], [6.046, 8.153, 10.293], [7.65, 1.052, 6.22], [0.637, 1.115, 19.543], [9.894, 7.629, 8.725], [0.932, 6.011, 11.821], [5.708, 5.776, 7.177], [1.197, 8.036, 6.449], [7.854, 5.828, 14.807], [0.794, 8.129, 8.046], [0.125, 5.529, 6.895], [3.687, 9.695, 14.817], [8.999, 10.402, 8.474], [2.305, 1.253, 7.813], [4.434, 6.197, 10.956], [0.942, 1.291, 5.467], [7.701, 0.554, 7.772], [5.988, 5.991, 8.765], [3.509, 1.893, 8.72], [7.352, 8.23, 13.847], [3.922, 9.494, 10.796], [4.959, 5.97, 12.489], [0.524, 9.231, 5.596], [7.151, 0.874, 16.239], [7.721, 6.705, 13.458], [2.118, 3.495, 12.146], [8.339, 3.732, 8.543], [3.234, 3.498, 13.322], [3.242, 3.494, 8.729], [4.696, 9.592, 7.286], [5.389, 7.23, 6.516], [7.774, 2.646, 6.167], [4.857, 0.524, 6.584], [4.173, 8.086, 7.193], [9.035, 5.06, 10.677], [3.883, 7.493, 8.687], [3.593, 0.827, 5.601], [8.982, 3.551, 10.076], [7.888, 1.655, 15.0], [9.918, 6.234, 11.368], [1.544, 5.079, 7.555], [6.196, 0.616, 5.686], [10.176, 3.042, 12.975], [3.797, 2.046, 13.649], [10.084, 7.5, 10.297], [0.556, 6.672, 5.828], [9.216, 0.35, 9.993], [6.791, 4.361, 17.509], [10.387, 0.167, 5.954], [2.803, 8.039, 6.333], [2.924, 4.26, 7.324], [7.997, 0.847, 11.059], [10.269, 0.291, 7.564], [5.035, 2.784, 20.134], [8.466, 1.012, 20.838], [6.053, 4.494, 21.803], [6.567, 0.187, 10.598], [1.778, 6.241, 22.779], [4.998, 6.261, 20.301], [3.12, 4.369, 19.044], [1.242, 9.608, 15.101], [7.144, 6.162, 16.681], [8.625, 10.13, 14.328], [0.44, 4.591, 19.279], [8.474, 7.88, 20.845], [9.463, 0.992, 22.557], [9.893, 8.624, 14.978], [2.554, 9.799, 20.924], [6.052, 0.994, 21.81], [8.249, 2.742, 22.904], [3.108, 7.992, 22.741], [6.941, 6.246, 21.184], [6.707, 10.032, 15.402], [1.599, 7.63, 15.477], [1.778, 9.738, 22.783], [3.989, 8.012, 20.853], [6.942, 2.743, 21.185], [10.224, 6.848, 16.149], [8.247, 6.236, 22.9], [2.727, 8.023, 19.08], [9.214, 5.132, 16.904], [10.237, 9.525, 18.858], [8.451, 0.412, 17.077], [9.465, 4.492, 22.544], [5.928, 1.469, 17.06], [8.798, 4.275, 18.72], [3.104, 0.99, 22.73], [0.027, 2.734, 21.841], [10.411, 0.588, 14.686], [6.942, 9.744, 21.188], [8.442, 4.475, 20.786], [2.53, 6.183, 20.892], [8.247, 9.738, 22.91], [0.026, 6.24, 21.844], [0.026, 9.738, 21.852], [6.051, 7.994, 21.811], [0.738, 4.487, 23.617], [3.998, 4.531, 20.913], [3.986, 0.965, 20.861], [5.441, 3.049, 18.058], [8.828, 8.091, 18.829], [1.843, 6.111, 18.828], [7.628, 9.687, 19.264], [9.464, 7.992, 22.553], [9.162, 0.81, 18.912], [3.106, 4.494, 22.729], [0.221, 5.601, 14.648], [3.117, 1.113, 18.986], [4.312, 7.085, 13.483], [7.683, 6.274, 19.028], [7.436, 2.659, 19.196], [5.394, 8.588, 14.672], [4.984, 9.733, 20.334], [0.738, 0.992, 23.626], [1.482, 2.832, 18.952], [9.073, 6.804, 12.599], [5.608, 7.232, 16.089], [1.68, 10.136, 16.918], [1.777, 2.739, 22.777], [0.737, 7.986, 23.624], [9.811, 2.626, 18.072], [1.798, 9.97, 18.85], [0.161, 7.075, 18.157], [1.723, 2.978, 16.895], [2.545, 2.77, 20.928], [5.47, 9.605, 12.709], [9.966, 3.054, 15.281], [3.399, 0.113, 12.915], [4.269, 3.78, 16.633], [1.847, 6.534, 13.685], [1.656, 10.097, 10.144], [1.801, 9.138, 13.048], [8.408, 7.715, 16.888], [4.411, 4.519, 12.907], [2.167, 5.552, 16.898], [6.564, 6.039, 12.521]]}, "structure_after_r2SCAN": {"cell_angstrom": [10.5, 10.5, 29.0], "elements": "O O Si O Si Si Si O O O O Si O O O O O O O Si O Si O Si O Si Si O O Si O Si O O O O O Si O O Si O Si Si O O Si O O O O Si Si O O O Si O Si O O O O O O O O Si O Si Si O O O O O Hf O O Hf Hf Hf O O Hf O O O O O Hf O O Hf Hf Hf Hf O O O O O Hf O Hf O O O Hf O O O O O O O Hf Hf Hf Hf Hf O Hf Hf O O O O O O Hf O O Hf O O O Hf O O Hf O O O O Ac Ce O Ce Ac O O O O O", "tags": "10101110010010010110101010010010010000111011101000000100111001110110001011212111111121122221121212111121122121122222111111212111111121111221111111111111111", "positions_angstrom": [[3.307, 1.29, 10.148], [4.858, 1.587, 7.842], [5.086, 6.973, 9.716], [4.294, 5.002, 6.921], [0.704, 2.741, 11.802], [2.612, 4.275, 16.286], [5.478, 9.524, 11.047], [9.667, 4.363, 6.325], [8.791, 8.791, 8.468], [1.161, 1.174, 11.79], [9.619, 6.216, 7.988], [8.195, 3.984, 6.946], [2.45, 4.347, 14.6], [8.882, 0.385, 5.374], [7.023, 5.058, 6.59], [0.006, 3.033, 10.28], [2.601, 3.229, 6.109], [8.345, 0.298, 12.443], [7.953, 2.497, 10.794], [2.325, 1.642, 6.21], [6.028, 8.169, 10.3], [7.65, 1.052, 6.22], [0.469, 1.253, 19.493], [9.894, 7.629, 8.725], [0.878, 6.054, 11.886], [5.708, 5.776, 7.177], [1.197, 8.036, 6.449], [7.834, 6.018, 14.83], [0.794, 8.129, 8.046], [0.125, 5.529, 6.895], [3.574, 9.769, 14.736], [8.999, 10.402, 8.474], [2.305, 1.253, 7.813], [4.416, 6.198, 10.945], [0.942, 1.291, 5.467], [7.701, 0.554, 7.772], [5.988, 5.991, 8.765], [3.509, 1.893, 8.72], [7.227, 8.343, 13.788], [3.876, 9.474, 10.763], [4.912, 5.995, 12.49], [0.524, 9.231, 5.596], [6.968, 0.983, 16.197], [7.651, 6.823, 13.445], [2.124, 3.561, 12.068], [8.339, 3.732, 8.543], [3.163, 3.584, 13.306], [3.242, 3.494, 8.729], [4.696, 9.592, 7.286], [5.389, 7.23, 6.516], [7.774, 2.646, 6.167], [4.857, 0.524, 6.584], [4.173, 8.086, 7.193], [9.008, 5.09, 10.689], [3.883, 7.493, 8.687], [3.593, 0.827, 5.601], [8.966, 3.58, 10.082], [7.676, 1.751, 14.936], [9.877, 6.27, 11.393], [1.544, 5.079, 7.555], [6.196, 0.616, 5.686], [10.166, 3.173, 12.916], [3.62, 2.124, 13.746], [10.091, 7.509, 10.292], [0.556, 6.672, 5.828], [9.179, 0.364, 9.992], [6.626, 4.461, 17.463], [10.387, 0.167, 5.954], [2.803, 8.039, 6.333], [2.924, 4.26, 7.324], [7.936, 0.882, 11.026], [10.269, 0.291, 7.564], [4.863, 2.917, 20.092], [8.288, 1.142, 20.787], [5.87, 4.632, 21.749], [6.508, 0.223, 10.553], [1.596, 6.378, 22.726], [4.824, 6.4, 20.248], [2.974, 4.492, 18.979], [1.094, 9.757, 15.038], [6.997, 6.281, 16.703], [8.473, 10.252, 14.326], [0.295, 4.741, 19.217], [8.287, 8.008, 20.79], [9.281, 1.13, 22.504], [9.749, 8.763, 14.947], [2.373, 9.937, 20.866], [5.869, 1.132, 21.757], [8.067, 2.88, 22.851], [2.925, 8.13, 22.688], [6.758, 6.384, 21.131], [6.537, 10.112, 15.402], [1.428, 7.788, 15.457], [1.596, 9.876, 22.73], [3.809, 8.153, 20.805], [6.759, 2.881, 21.132], [10.03, 6.987, 16.109], [8.065, 6.374, 22.846], [2.568, 8.163, 19.02], [9.058, 5.271, 16.892], [10.077, 9.67, 18.794], [8.301, 0.562, 17.01], [9.283, 4.63, 22.491], [5.756, 1.575, 17.033], [8.658, 4.399, 18.69], [2.921, 1.128, 22.677], [-0.156, 2.872, 21.788], [10.258, 0.715, 14.632], [6.759, 9.882, 21.134], [8.261, 4.624, 20.734], [2.355, 6.317, 20.833], [8.064, 9.876, 22.857], [-0.157, 6.377, 21.79], [-0.157, 9.876, 21.799], [5.868, 8.132, 21.758], [0.556, 4.625, 23.564], [3.821, 4.667, 20.87], [3.804, 1.107, 20.814], [5.268, 3.163, 18.012], [8.676, 8.242, 18.788], [1.712, 6.253, 18.752], [7.46, 9.823, 19.211], [9.281, 8.13, 22.5], [8.994, 0.959, 18.865], [2.923, 4.632, 22.676], [0.131, 5.721, 14.65], [2.943, 1.261, 18.922], [4.242, 7.12, 13.453], [7.507, 6.41, 18.954], [7.28, 2.78, 19.153], [5.282, 8.672, 14.65], [4.807, 9.871, 20.282], [0.556, 1.13, 23.573], [1.328, 2.964, 18.897], [8.993, 6.909, 12.562], [5.466, 7.32, 16.055], [1.545, 10.289, 16.848], [1.595, 2.877, 22.724], [0.554, 8.124, 23.571], [9.66, 2.767, 18.028], [1.632, 10.108, 18.788], [0.02, 7.219, 18.091], [1.551, 3.16, 16.822], [2.37, 2.911, 20.877], [5.391, 9.709, 12.674], [9.779, 3.202, 15.25], [3.352, 0.23, 12.852], [4.13, 3.877, 16.559], [1.781, 6.632, 13.755], [1.589, 10.075, 10.185], [1.71, 9.262, 12.98], [8.241, 7.868, 16.863], [4.408, 4.528, 12.911], [2.104, 5.722, 16.822], [6.516, 6.079, 12.543]]}, "run_times": ["melt and quench of 2 cells with the learned potential PET-MAD, 64 runs (155 atoms): 1,849 to 4,348 s each on 4 vCPUs (AMD EPYC, Intel Xeon).", "r²SCAN relaxation, 128 runs (155 atoms): 403 to 8,822 s each on 16 vCPUs (AMD EPYC, Intel Xeon).", "HSE06 single point, 4 runs (155 atoms): 722 to 1,228 s each on 16 vCPUs (AMD EPYC, Intel Xeon)."]}